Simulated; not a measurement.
{"formula": "CsKWSe4", "space_group": "P2_1/m", "property": "electric field gradients and quadrupole couplings", "method": {"name": "r²SCAN+rVV10", "program": "dft", "known_error": "In our tests on 74 crystals, 83 quadrupole couplings of various elements lay typically 10% from the measured ones, and within 25% four times in five, though small ones can be far off."}, "notes": ["The gradients are for atoms at rest. Vzz is the tensor's principal value of largest size. A coupling is the size of eQVzz/h, for the isotope's tabulated quadrupole moment Q (Stone, IAEA, INDC(NDS)-0833, 2021). A site's number counts its element's sites in the structure's order.", "Spin–orbit coupling is left out, which can move the gradients at and beside W. In our tests it moved some heavy elements' by next to nothing, and Bi's in Bi₂Se₃ by over half.", "We haven't compared a gradient at W with measurement, so the known error doesn't cover it.", "The remaining notes are on the crystal's structure and ground state.", "The gap in r²SCAN+rVV10 is typically 20 to 30% too narrow, by our tests."], "caution": "Some of these results are doubtful; see the notes after them.", "values": {"sites": {"Cs": {"Vzz_1e21_V_per_m2": 2.09, "asymmetry": 0.67, "isotope": "133Cs", "quadrupole_coupling_size_MHz": 0.174, "highest_NQR_line_MHz": 0.035}, "K": {"Vzz_1e21_V_per_m2": 1.21, "asymmetry": 0.66, "Vzz_axis": "along b", "isotope": "39K", "quadrupole_coupling_size_MHz": 1.76, "highest_NQR_line_MHz": 0.941}, "W": {"Vzz_1e21_V_per_m2": 2.67, "asymmetry": 0.91}, "Se1": {"Vzz_1e21_V_per_m2": 3.63, "asymmetry": 0.36}, "Se2": {"Vzz_1e21_V_per_m2": 3.13, "asymmetry": 0.57}, "Se3": {"Vzz_1e21_V_per_m2": -1.74, "asymmetry": 0.76}}}, "structure": {"cell": {"a": 6.708, "b": 7.255, "c": 10.101, "beta": 107.49}, "sites": [["Cs", "2e", 0.254, 0.25, 0.3927], ["K", "2e", 0.6891, 0.25, 0.9855], ["W", "2e", 0.1212, 0.25, 0.7833], ["Se", "2e", 0.1963, 0.25, 0.0241], ["Se", "2e", 0.7639, 0.25, 0.6748], ["Se", "4f", 0.2697, 0.5072, 0.7157]], "relaxed_in": "r²SCAN+rVV10", "starting_structure": "a calculated one from the Alexandria database"}, "ground_state": {"method": "r²SCAN+rVV10", "program": "dft", "energy_above_hull_meV_per_atom": 0, "magnetic_order": "none"}, "notes_on_the_results": {"notes": ["Where the asymmetry is near 1, Vzz's sign and axis say little."]}, "run_times": {"this_property": ["r²SCAN+rVV10 single point with electric field gradients (14 atoms, 90 k-points): 22 s on 16 vCPUs (Intel Xeon)."]}}